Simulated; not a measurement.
{"film": "amorphous In–Ga–Zn oxide (In:Ga:Zn = 2:1:3)", "defect": "an oxygen vacancy", "method": "Plane-wave PAW DFT in VASP 6.6.1, with the potentials In_d, Ga_d_GW, Zn, O and H, at 450 eV, in a periodic amorphous cell of about 72 metal atoms, made self-consistent at the one k-point (¼, ¼, ¼). Each run begins with a rough one in PBEsol, which in a charged cell gives a BRMIX warning, as it starts from neutral atoms. Every run is a single point at a structure that r²SCAN relaxed in our DFT code, in a cell that a learned potential had quenched. A defect's structure is a minimum from a search about one site. It needn't be the lowest there, nor its charge the stable one. The cell has one defect for about 100 O, and a uniform background cancels any charge. Its O are matched to the perfect film's by the least movement, which also names any vacant site, and a distance from the defect is from the nearest of that site and its H. r²SCAN and LAK are meta-GGAs, and HSE06 is a screened hybrid. A shift is a core electron's binding energy, as XPS sees it, less its element's mean in the perfect cell. An initial-state shift has no hole, and is that of the depth of r²SCAN's 1s level, for the metals too. A shift with the hole comes from the cost in total energy of taking an electron from one atom's O 1s, In 3d, Ga 2p or Zn 2p shell and out of the cell, while the valence electrons relax, without spin, and the atoms and the other core electrons are held. That cost less the 1s level's depth is set against its mean over eight O, or two atoms of that metal, drawn at random from the perfect cell, and the difference is added to the initial-state shift. A defect's cell is aligned with the perfect one on the levels of the half of the atoms that lie furthest from the defect. The atoms described are any hydroxyl's O, the nearest metal to any H on metal and, where electrons are trapped, the nearby metal or pair of metals whose spheres gain most s electrons in r²SCAN. Beside an H, those must also match the metals that hold the electrons in our DFT code. If that leaves no O or no metal, the most changed one is added, which is that within 4 Å whose 1s level the defect moves most, up or down. In, Ga and Zn count as bonded to O within 2.65, 2.35 and 2.5 Å, and to H within 2.45, 2.2 and 2.25, and H to O within 1.3.", "film's_making": "The film is modelled by 7 cubic, periodic and stoichiometric cells of 162 atoms, with no surface and no hydrogen of their own. A learned potential cooled each from a melt, at 10 K/ps from 1,900 to 700 K, at no pressure. 3 more of this film's cells were dropped for beginning to crystallise. r²SCAN relaxed the cells to zero pressure, though a cube keeps a shear stress of about 1 GPa, and aged them: it put a vacancy (neutral, and +2) or a proton at each O, or a hydride beside each metal atom, relaxed, undid that and relaxed again, and kept any form that was over 0.04 eV lower with no O–O or metal–metal bond. A wider search can still find lower ones. A sputtered or ALD film isn't made so, and its structure may differ.", "known_errors": "An initial-state shift can have the wrong sign beside a defect: in our first 450 or so defects, r²SCAN's hole added 0.4 to 1.0 eV at a hydroxyl, and took 0.3 to 1.0 eV from a metal with trapped electrons, 0.2 ± 0.1 from a hydride's metal and 0.1 ± 0.2 from an O beside a vacancy. Beside a charged defect that was alone, with no free carriers, the shifts would be roughly 0.2 eV higher for each positive charge and lower for each negative one, which can be 100% of them, and that isn't added. The few drawn atoms leave the zero of the shifts with a hole unsure by about 0.04 eV, or 8% of a shift of 0.5 eV. In five defects' cells, a cutoff of 600 eV or four k-points moved r²SCAN's shifts by at most 0.01 eV, or 2% of their mean size. Between gases, such shifts were within about 5% of those of PySCF with all electrons, though each metal had only two or three gases. No larger cell was tried, and no second code has repeated a film.", "lab_check": "Against hydroxyls' measured O 1s shifts in eight crystalline hydroxides and oxyhydroxides, r²SCAN's were 14% (0.16 eV) off on average, mostly too small, which passes our bar of 25%. LAK's and HSE06's were 12% off. In amorphous InGaZnO₄, ZnGa₂O₄ and ZnAl₂O₄, seven separations of O 1s from a metal's line, less the same in that metal's own oxide, were 92% (0.23 eV) off in r²SCAN, which misses that bar, though the sources themselves scatter by 0.1 to 0.3 eV. The shifts of metal–metal bonds in GaSe and InSe had the right sign and were 33% too small, but are too few for a test. No shift at a vacancy or a hydride was checked.", "series": "XPS shifts: oxygen vacancies in amorphous In–Ga–Zn oxide (In:Ga:Zn = 2:1:3)", "cell": {"name": "cell 7, site 115", "atoms_with_no_defect": "In24 Ga12 Zn36 O90", "side_Å": 12.76, "film's_density_g/cm³": 6.06}, "charge": "+2", "metals_about_the_vacant_site_in_the_perfect_film": "In2Zn", "atoms_within_4_Å_of_the_defect_or_described_below,_by_their_numbers_in_this_cell,_xyz_in_Å": "the vacant site: 0.00 0.00 0.00; Zn 70: 0.33 -1.88 -1.26; In 17: -0.49 1.36 -1.83; O 131: 1.50 -1.83 0.36; O 142: -0.86 -0.68 -2.48; O 95: -2.39 1.10 -1.03; In 1: 2.68 -0.18 0.91; O 76: 1.62 1.27 -2.11; In 19: -2.86 0.54 0.92; O 88: -0.12 3.04 -0.51; In 4: -0.12 -0.52 3.15; O 79: -2.95 -1.49 0.07; O 101: -2.07 -0.24 2.64; O 112: 2.59 1.93 0.95; Ga 30: 1.23 3.12 0.75; O 110: -0.50 -2.62 2.18; Zn 52: -2.76 -0.89 -1.87; O 125: 1.66 -1.57 -2.61; O 106: 1.96 -0.21 2.92; O 89: -0.73 -3.41 -0.90; Zn 49: -1.83 -3.08 0.63; O 118: -2.30 2.44 1.60; Ga 32: 1.11 -3.23 1.52; Zn 67: 2.92 -0.12 -2.56; O 82: 3.84 -0.19 -0.84", "atoms": [{"line": "O 1s of atom 142", "is": "the most changed O within 4 Å", "neighbours_(and_how_many_O_each_metal_has)": "Zn at 1.98 Å (4 O), Zn at 2.00 Å (5 O), Zn at 2.08 Å (4 O), In at 2.18 Å (5 O)", "from_the_defect_Å": 2.71, "in_the_perfect_film": "Zn at 1.94 Å (4 O), Zn at 2.00 Å (5 O), Zn at 2.04 Å (4 O), Zn at 2.17 Å (5 O)", "moved_from_there_Å": 0.65, "initial-state_shift_in_r²SCAN_eV": 0.05, "of_which_the_change_from_the_perfect_film_eV": 0.31, "shift_with_the_hole_eV": {"r²SCAN": -0.18, "LAK": -0.2, "HSE06": -0.18}}, {"line": "In 3d of atom 1", "is": "the most changed metal within 4 Å", "neighbours": "O at 2.10, 2.10, 2.11, 2.14 and 2.28 Å; nearest metal In at 3.11 Å", "from_the_defect_Å": 2.84, "in_the_perfect_film": "O at 2.09, 2.11, 2.14, 2.17 and 2.19 Å; nearest metal Zn at 3.07 Å", "moved_from_there_Å": 0.78, "initial-state_shift_in_r²SCAN_eV": 0.38, "of_which_the_change_from_the_perfect_film_eV": 0.27, "shift_with_the_hole_eV": {"r²SCAN": 0.32, "LAK": 0.34, "HSE06": 0.37}}], "other_atoms_within_4_Å": {"columns": "the atom (and its neighbours), its distance from the defect in Å, its initial-state shift in r²SCAN, and the change in that from the perfect film, in eV", "rows": ["Zn 70 (4 O, was 5 O) 2.28 -0.20 0.24", "In 17 (5 O) 2.33 -0.13 0.00", "O 131 (InGaZn, was In2GaZn) 2.39 0.13 0.31", "O 95 (In2Zn2) 2.83 -0.14 -0.02", "O 76 (In2Zn) 2.95 -0.15 0.02", "In 19 (5 O) 3.05 -0.25 -0.03", "O 88 (InGaZn2) 3.08 0.45 0.03", "In 4 (5 O) 3.19 0.42 0.12", "O 79 (InZn3) 3.31 0.20 0.03", "O 101 (In2Zn) 3.36 -0.27 0.11", "O 112 (InGaZn, was InGaZn2) 3.36 0.45 -0.13", "Ga 30 (4 O) 3.44 0.21 -0.08", "O 110 (InGaZn2) 3.45 0.34 -0.05", "Zn 52 (5 O) 3.45 -0.52 0.06", "O 125 (Zn4) 3.47 -0.59 -0.08", "O 106 (In3Zn) 3.52 0.63 0.15", "O 89 (Zn3) 3.60 -0.53 0.05", "Zn 49 (4 O) 3.64 0.24 -0.01", "O 118 (In2Zn) 3.71 -0.59 -0.08", "Ga 32 (4 O) 3.74 0.21 0.17", "Zn 67 (4 O) 3.89 -0.35 -0.23", "O 82 (In2Zn2) 3.93 0.12 -0.04"]}, "initial-state_shifts_in_r²SCAN_of_the_cell's_89_O": {"mean_change_from_the_perfect_film_of_the_14_within_4_Å_eV": 0.04, "greatest_eV": {"here": 0.82, "at_the_same_sites_in_the_perfect_film": 0.89}, "number_over_+0.8_eV": {"here": 1, "at_the_same_sites_in_the_perfect_film": 1}}, "rough_addition_to_the_shifts_beside_the_defect_if_it_were_alone,_with_no_background_or_free_carriers,_as_a_point_charge_in_the_film's_calculated_static_permittivity_eV": 0.37, "mean_seconds_for_one_hole_on_16_vCPUs,_with_the_last_two_starting_from_r²SCAN's_orbitals": {"the start in PBEsol": 246, "r²SCAN": 362, "LAK": 488, "HSE06": 2423}, "run_times": ["r²SCAN ground state, with core levels and field gradients, in VASP, 2 runs (161 to 162 atoms): 465 to 556 s each on 16 vCPUs (Intel Xeon).", "single points with a core hole in r²SCAN, then LAK, then HSE06, in VASP, 2 runs (161 atoms): 3,068 to 3,973 s each on 16 vCPUs (AMD EPYC, Intel Xeon).", "LAK ground state, with core levels and field gradients, in VASP (161 atoms): 794 s on 16 vCPUs (AMD EPYC).", "HSE06 ground state, with core levels and field gradients, in VASP (161 atoms): 3,799 s on 16 vCPUs (AMD EPYC)."]}